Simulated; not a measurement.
{"formula": "Ni14RhPt", "space_group": "Amm2", "property": "magnetocrystalline anisotropy and orbital moments", "method": {"name": "r²SCAN with spin–orbit coupling, in the projected form, by second variation, summed by tetrahedra, without the spins' canting", "program": "dft", "known_error": "On 20 ferromagnetic metals in our tests, given their measured structures and orders, it had the measured easy direction for 16 and the anisotropy constant within a factor of two for 10, but another order can reverse its sign. r²SCAN has no unique form for spins that can tilt. On 60 random magnets with small cells, in the DFT code but with smearing, older PAW data and coarser k-meshes, the spin–orbit part in its multicollinear form, which we trust less, differed from the projected form's by a median of 21%, and had the other sign for 6."}, "notes": ["The anisotropy field is 2K/M, the magnetic hardness is √(K/μ₀M²), and the bound on the energy product is for a coercivity as large as that field.", "With so heavy an element, second variation can be a third off a self-consistent result.", "The anisotropy is for 0 K, and includes the dipolar energy. We haven't tested the orbital moments against measurements.", "An element's sites are numbered as they come in the structure.", "The remaining notes are on the crystal's structure and ground state.", "r²SCAN can give a metal moments that are too large, or that the real one lacks, and can choose the wrong order."], "structure": {"cell": {"a": 8.174, "b": 5.077, "c": 8.647}, "sites": [["Ni", "2a", 0, 0, -0.0004], ["Ni", "2a", 0, 0, 0.5], ["Ni", "4c", 0.244, 0, 0.1656], ["Ni", "4c", 0.2452, 0, 0.6666], ["Ni", "4d", 0, 0.2497, 0.7496], ["Ni", "4e", 0.5, 0.2494, 0.5864], ["Ni", "8f", 0.2419, 0.2484, 0.9194], ["Rh", "2b", 0.5, 0, 0.8378], ["Pt", "2b", 0.5, 0, 0.3374]], "relaxed_in": "r²SCAN", "starting_structure": "a calculated one from the Alexandria database"}, "values": {"anisotropy_constant_MJ_per_m3": 1.0, "anisotropy_energy_meV_per_magnetic_atom": 0.075, "easy_axis": "a", "hard_axis": "b", "direction_is_clear_of_the_k_point_error": true, "anisotropy_field_T": 3.3, "magnetic_hardness_parameter": 1.48, "bound_on_the_energy_product_kJ_per_m3": 114, "spin_magnetisation_T": 0.76, "orbital_moments_μB": {"spins along a": {"Ni1": 0.047, "Ni2": 0.049, "Ni3": 0.058, "Ni4": 0.057, "Ni5": 0.054, "Ni6": 0.032, "Ni7": 0.052, "Rh": 0.049, "Pt": 0.051}, "spins along c": {"Ni1": 0.045, "Ni2": 0.052, "Ni3": 0.054, "Ni4": 0.058, "Ni5": 0.052, "Ni6": 0.048, "Ni7": 0.047, "Rh": 0.038, "Pt": 0.071}}}, "ground_state": {"method": "r²SCAN", "program": "dft", "energy_above_hull_meV_per_atom": 37, "magnetic_order": "ferromagnetic"}, "notes_on_the_results": {"notes": ["Spin–orbit coupling is added to the collinear state by second variation. In r²SCAN the spin moments within atomic spheres are Ni1 0.81, Ni2 0.80, Ni3 0.93, Ni4 0.91, Ni5 0.82, Ni6 0.73, Ni7 0.84, Rh 0.65, Pt 0.31 μB. The magnetic atoms are taken to be those of Ni1, Ni2, Ni3, Ni4, Ni5, Ni6, Ni7 and Rh.", "The easiest direction is a. Spins along c cost 0.075 meV per magnetic atom more, and along b, the hardest, 0.161. The barrier between the first two is K = 1.00 MJ/m³, to within about 0.09 from the k-points and how they are summed.", "In meV per magnetic atom, the energy along c less that along a is made of +0.064 from spin–orbit coupling in second variation with smearing, +0.011 from removing the smearing and +0.000 from the dipolar fields between the atoms (without a sample's shape). Half the change in each element's spin–orbit energy is Ni +0.005, Rh −0.020, Pt +0.074. That splits what two elements cause together equally between them, and would add up to the first part if second order were exact.", "Orbital moments are means over a site's atoms, projected on orthogonalised (Löwdin) atomic orbitals, in second variation, and positive where parallel to the atom's spin.", "The dipolar part is summed over the spin density of the run without spin–orbit coupling. It leaves out each atom's field on itself, taking an atom to be all the points that lie nearest to it.", "In its projected form, r²SCAN sees the spin density only along the direction that is being tested, so a tilt of the spins away from that direction has no exchange field. Symmetry lets the spins cant when they lie along some of these directions. The projected form leaves out the energy of that canting, which can exceed the whole anisotropy, and reverse its sign.", "The finest k-mesh has 6,912 points. The directions' energies are summed on it by tetrahedra, which have no smearing but converge more slowly with the k-mesh. The density, the spin and orbital moments and the elements' shares have a Gaussian smearing of 0.1 eV. The PAW data and the cutoff, of 627 eV, are the defaults of the DFT code."]}, "run_times": {"this_property": ["r²SCAN single point (16 atoms, 256 k-points, spin-polarised): 3.1 min on 8 vCPUs (Intel Xeon).", "NumPy and SciPy, dipolar sum over the spin density: 12 s on 8 vCPUs (Intel Xeon).", "r²SCAN single point with force-theorem magnetic anisotropy, continued from the converged state, 2 runs (16 atoms, 256 k-points, spin-polarised): 23 min (2,048-point k-mesh for the non-self-consistent bands) and 58 min (6,912-point k-mesh for the non-self-consistent bands) on 8 vCPUs (Intel Xeon).", "Together these used 11 vCPU-hours."]}}